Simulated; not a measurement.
{"formula": "K2AgLaBr6", "space_group": "P2_1/c", "property": "orbital make-up of the electronic states", "method": {"name": "r²SCAN+rVV10, with Löwdin's projections of the states", "program": "our DFT code", "known_error": "In our tests on 61 crystals, our DFT code and VASP agreed within 0.05 eV on a centre and 1 point on a share nine times in ten, but another choice of orbitals often changes a share by 10 to 60% of itself, and typically moves a centre by 0.1 eV, or by 0.3 for an early metal's d and 0.7 for a metal's p."}, "notes": ["Our DFT code projects the states on free atoms' orbitals, made orthogonal by Löwdin's method, and our own script averages over energy, so counts and shares are approximate.", "A shell's centre is the mean energy of the middle 80% of its filled states, over all its element's atoms, and its marks are the means around their 10% and 90% points. Its count includes its share of the bonds, so a formally empty shell has one too.", "Energies are from the valence-band top, and states are counted down to −12 eV, or −17 for K 3p, La 5d and Br 4p. A shell may have gaps between its marks, so its centre is a mean and needn't be a level. Weight in a distant band can pull a mark far out, and the centre too.", "The shares of the highest filled and the lowest empty state are means over any states that are degenerate with them. Those within 0.3 eV can differ, since a flatter band nearby can outweigh that state.", "The rest of the states lies in shells that aren't named, such as most elements' outer s, or in no orbital, as between the atoms. Most metals' empty p shells aren't projected on, so their neighbours' counts and shares take in part of that weight.", "The d shell of La is wide enough to take in part of the neighbours' states, so its weight in the filled states can be too high.", "The f shell of La is empty in the free atom, so its count is mixed in from other states, and its weight in the filled states depends much on the projection.", "r²SCAN puts the empty f levels of La too low, so their share of the lowest empty states can be too high.", "These states are calculated without spin–orbit coupling, which would split Br 4p.", "The remaining notes are on the crystal's structure and ground state.", "r²SCAN+rVV10 puts Cu's and Ag's filled d levels too high, so such a compound's gap is typically 1 to 2 eV too narrow, and can close."], "structure": {"cell": {"a": 7.427, "b": 8.096, "c": 12.951, "beta": 122.87}, "sites": [["K", "4e", 0.2065, 0.0936, 0.7448], ["Ag", "2a", 0, 0, 0], ["La", "2d", 0.5, 0, 0.5], ["Br", "4e", 0.1196, 0.1905, 0.4421], ["Br", "4e", 0.2606, 0.6888, 0.442], ["Br", "4e", 0.3653, 0.032, 0.2426]], "relaxed_in": "r²SCAN+rVV10", "starting_structure": "a calculated one from the Alexandria database"}, "values": {"filled_shells": {"K 3p": {"electrons_per_atom": 6.0, "centre_eV": -12.42, "lower_mark_eV": -12.5, "upper_mark_eV": -12.4}, "Ag 4d": {"electrons_per_atom": 9.9, "centre_eV": -1.78, "lower_mark_eV": -3.0, "upper_mark_eV": -0.2}, "La 5d": {"electrons_per_atom": 1.7, "centre_eV": null, "lower_mark_eV": null, "upper_mark_eV": -1.1}, "La 4f": {"electrons_per_atom": 0.2, "centre_eV": -1.28, "lower_mark_eV": -2.4, "upper_mark_eV": -0.2}, "Br 4p": {"electrons_per_atom": 5.5, "centre_eV": -1.79, "lower_mark_eV": -3.0, "upper_mark_eV": -0.8}}, "shares_within_0.3_eV_of_the_valence_band_top_percent": {"Br 4p": 53, "Ag 4d": 41, "La 5d": 2, "La 4f": 1, "the rest": 3}, "shares_within_0.3_eV_of_the_conduction_band_bottom_percent": {"La 4f": 93, "La 5d": 2, "Br 4p": 2, "the rest": 3}, "shares_of_the_highest_filled_state_percent": {"Br 4p": 56, "Ag 4d": 40, "La 4f": 2, "the rest": 2}, "shares_of_the_lowest_empty_state_percent": {"La 4f": 59, "La 5d": 20, "Br 4p": 1, "the rest": 19}}, "ground_state": {"method": "r²SCAN+rVV10", "program": "our DFT code", "energy_above_hull_meV_per_atom": 52, "magnetic_order": "none"}, "notes_on_the_results": {"notes": ["Part of La 5d lies far down, among the s bands, which pull its lower mark down to −13.6 eV, and can pull its centre too, which comes out at −3.36 eV, so neither is given as a value.", "The highest energy at which K 3p holds most of the states is −12.29 eV, and the next band begins 8.80 eV above that."]}, "run_times": {"this_property": ["Our DFT code, r²SCAN+rVV10 single point with density of states (20 atoms, 36 k-points, 280-point k-mesh for the density of states): 86 s on 16 vCPUs (Intel Xeon)."]}}